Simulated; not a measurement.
{"formula": "Cu2SbAs", "space_group": "Amm2", "property": "relaxed structure and formation energy", "method": {"name": "r²SCAN", "program": "dft", "known_error": "On compounds other than oxides and halides in our tests, it missed measured formation enthalpies by 0.06 eV per atom and volumes by 1.6% on average. Its competing phases and elements may have used any of our builds. Put on one zero, their energies agreed within 0.13 meV per atom in nine of ten, but about one magnetic run in fifty ended in another state."}, "notes": ["A learned potential took the relaxation's first steps, and DFT finished it. No distortion of lower symmetry was looked for, except any that an order of spins or orbitals brings, so the crystal may be unstable against one.", "The values with spin–orbit coupling rest on a further run, with no atom moved. All the others leave it out.", "The hull is built from a list of measured and predicted phases of these elements, in the same method. Most of those were relaxed by a learned potential and then loosely by DFT, which in a few left the potential's cell as it was.", "In our tests the cohesive energies of 22 transition metals missed by 0.4 eV per atom on average, and a compound carries its elements' errors in proportion.", "The states at the Fermi level are averaged over about 0.1 eV.", "A label such as Cu1 counts that element's sites, in the structure's order.", "The formation energy is relative to fcc Cu, rhombohedral Sb and black As (not its usual form).", "Our list of phases has no other structure of this formula, so none was compared."], "structure": {"cell": {"a": 4.394, "b": 4.498, "c": 7.779}, "sites": [["Cu", "2a", 0, 0, 0], ["Cu", "2b", 0.5, 0, 0.1545], ["Sb", "2a", 0, 0, 0.3365], ["As", "2b", 0.5, 0, 0.8362]], "relaxed_in": "r²SCAN", "before_relaxation": {"source": "a calculated one from the Alexandria database", "space_group": "Amm2", "cell": {"a": 4.422, "b": 4.53, "c": 7.931}, "sites": [["Cu", "2a", 0, 0, 0], ["Cu", "2b", 0.5, 0, 0.1532], ["Sb", "2a", 0, 0, 0.3345], ["As", "2b", 0.5, 0, 0.837]]}}, "values": {"formation_energy_eV_per_atom": 0.092, "energy_above_hull_meV_per_atom": 95, "cohesive_energy_eV_per_atom": 3.21, "band_gap_eV": 0.0, "states_at_fermi_level_per_eV_per_atom": 0.35, "unenhanced_sommerfeld_coefficient_mJ_per_K2_per_mol_of_atoms": 0.84, "density_g_per_cm3": 6.99, "volume_Å3_per_atom": 19.22, "magnetic_order": "none", "formation_energy_with_spin_orbit_eV_per_atom": 0.093, "band_gap_with_spin_orbit_eV": 0.0, "states_at_fermi_level_with_spin_orbit_per_eV_per_atom": 0.35, "dimensions_of_bonding": 3, "is_polar": true, "nearest_neighbours_Å": {"Cu–As": 2.48, "Cu–Cu": 2.5, "Cu–Sb": 2.58}, "neighbours": {"Cu1": "2 Cu at 2.50 Å, 2 As at 2.54 Å and 3 Sb (2 at 2.58 and 1 at 2.62 Å)", "Cu2": "3 As (1 at 2.48 and 2 at 2.66 Å), 2 Cu at 2.50 Å and 2 Sb at 2.61 Å", "Sb": "5 Cu (2 at 2.58, 2 at 2.61 and 1 at 2.62 Å) and 4 As at 3.14 Å", "As": "5 Cu (1 at 2.48, 2 at 2.54 and 2 at 2.66 Å) and 4 Sb at 3.14 Å"}, "lowest_mixture_of_other_formulas": [{"formula": "Cu", "share_of_atoms": 0.475}, {"formula": "CuAs10", "space_group": "P-1", "share_of_atoms": 0.275, "formation_energy_eV_per_atom": -0.011, "structure_is_by_analogy": true}, {"formula": "Sb", "share_of_atoms": 0.25}], "energy_above_that_mixture_meV_per_atom": 95}, "notes_on_the_results": {"notes": ["Through its 2 As, Cu1 shares edges with 2 Sb, and corners with 8 Cu (Cu–As–Cu 60 to 120°) and 4 Sb. Through its 3 As, Cu2 shares edges with 2 Sb, and corners with 12 Cu (Cu–As–Cu 60 to 122°) and 8 Sb. Through its 4 As, Sb shares edges with 4 Cu and 4 Sb, and corners with 12 Cu and 4 Sb (Sb–As–Sb 180°).", "No lower state came from starting with parallel or opposed spins."]}, "run_times": {"relaxation_and_ground_state": ["The learned potential PET-MAD, first guess at the structure, which DFT may not use (4 atoms): 12 s on 4 vCPUs (AMD EPYC).", "r²SCAN single point, 10 runs: from 8 s (4 atoms, 448 k-points, spin-polarised, light settings) to 28 s (8 atoms, 224 k-points, spin-polarised, light settings) on 4 vCPUs (AMD EPYC), summing to 2.3 min.", "r²SCAN single point (8 atoms, 256 k-points, spin-polarised, light settings): 8 s on 16 vCPUs (AMD EPYC).", "r²SCAN relaxation (4 atoms, 560 k-points, 7 steps): 22 s on 4 vCPUs (AMD EPYC).", "r²SCAN relaxation (4 atoms, 2,640 k-points, 7 steps): 21 s on 16 vCPUs (AMD EPYC).", "r²SCAN single point with band energies (4 atoms, 588 k-points, bands at 430 k-points): 27 s on 4 vCPUs (AMD EPYC).", "r²SCAN single point with density of states (4 atoms, 13×13×13 k-mesh): 33 s on 4 vCPUs (AMD EPYC).", "r²SCAN+SOC single point with density of states (4 atoms, 13×13×13 k-mesh): 35 s on 16 vCPUs (AMD EPYC).", "Together these used 32 vCPU-minutes."]}}